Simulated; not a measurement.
{"material": "amorphous SiO₂/largely crystalline HfO₂ with an oxide layer of 50% Bi and 50% Rb", "family": "dipole layers between amorphous silica and largely crystalline hafnia", "design": {"dopant": "Rb", "codopant": "Bi", "share": 50}, "added_cations_1e14_per_cm2": {"Bi": 3.63, "Rb": 3.63}, "method": "Learned potentials made this structure. NEP89 quenched the two films, and PET-MAD relaxed them, and then, with every mass set to 25 u, melted the middle of the stack at 5000 K, held it at 3200 K for 4.5 ps, cooled it to 1400 K in 9 ps and then to 100 K, and relaxed it. r²SCAN at 500 eV (PAW, Γ point, dipole correction) then relaxed it for up to 12 steps, towards 0.12 eV/Å. Atoms tagged 0 stayed where the potentials put them, and those tagged 2 moved as one body. The undoped stacks' and crystalline oxides' values were calculated beforehand in the DFT code, with the same PAW files. A threshold shift is the vacuum step of a blank, which is the same stack with a layer of HfO₂, less this stack's.", "check_against_measurements": "This method missed its check: for six elements, differences between mean shifts were 0.32 V off, where 0.25 was allowed and predicting no change gives 0.44. That supports a large change's direction, and not its size. The other quantities are unchecked. No measured shift was compared for Bi. No measured shift was compared for Rb.", "limits": "There is no silicon channel, gate metal or fixed charge, and the layer was put at the interface by hand. The potentials have no explicit long-range electrostatics. PET-MAD's energies favour large dipoles more than r²SCAN's do, so it probably exaggerates differences between layers. The slab's free faces can set its gap. The melt's height is fixed by an assumed volume for each oxide, which the added thickness mostly repeats.", "note": "This is one small glass. Its step scatters from glass to glass by 0.6 to 1.2 V, depending on the layer, so only the mean of many is a prediction. A state's shares are as the DFT code divides it among the atoms, and another division would give other shares.", "zero_of_the_shifts": "The blank only adds HfO₂ to HfO₂, which should shift nothing, yet its vacuum step lies 0.26 ± 0.05 V from that of the stack with no layer, for an unknown cause. So the zero of these shifts is unsure by about that much, and those from the blank were mostly more negative than the measured ones.", "threshold_shift_of_all_cells_V": {"mean": -1.422, "standard_error": 0.084, "cells": 125, "mean_from_the_stack_with_no_layer": -1.171}, "r2SCAN": {"vacuum_step_hafnia_less_silica_eV": 0.604, "slab_gap_eV": 3.538, "highest_filled_state_shares": {"O": 0.95, "Si": 0.0, "Hf": 0.05, "Rb": 0.0, "Bi": 0.0}, "lowest_empty_state_shares": {"O": 0.49, "Si": 0.05, "Hf": 0.03, "Rb": 0.03, "Bi": 0.4}, "threshold_shift_V": -1.52, "largest_force_left_eV_per_angstrom": 0.055, "dopants": {"Bi": {"effective_coordination_number": 3.41, "oxygen_bond_angstrom": 2.155, "share_of_its_oxygens_on_Si": 0.42, "share_of_its_oxygens_on_Hf": 0.58}, "Rb": {"effective_coordination_number": 5.07, "oxygen_bond_angstrom": 2.924, "share_of_its_oxygens_on_Si": 0.72, "share_of_its_oxygens_on_Hf": 0.33}}, "Si_O_Si_bridges": 44, "oxygens_on_one_Si": 8, "O_O_bonds": 0}, "structure_from_the_learned_potentials": {"cell_angstrom": [10.5, 10.5, 30.0], "elements": "O O O O O O O O O O Si O O Si O Si O Si Si Si O O Si O Si Si O O O O O O O O O Si Si Si Si O O O O Si Si Si Si O O O O O O Si O Si Si Si O Si Si O O O Si O O O O O O O O O Hf O O Hf O O O O Hf Hf O Hf Hf O O O O O O O Hf Hf Hf O O O Hf O O O O Hf O O O O O Hf Hf O O O O Hf O O O Hf Hf O O Hf Hf O O O Hf O Hf O O Hf Hf O Hf O Hf O O O O O Rb Rb Bi Bi O Bi O O Rb O O Bi Rb O", "tags": "1111110101100110011011001100011111101000000011001010110101000101010000002122121222221111211211111221122111122212122222112121221122222111112122111111111111111111", "positions_angstrom": [[2.211, 4.648, 12.093], [1.202, 10.43, 15.721], [9.752, 10.243, 11.086], [1.545, 0.484, 10.0], [9.555, 5.982, 11.47], [9.308, 8.4, 12.862], [4.453, 9.65, 6.942], [9.402, 6.055, 14.188], [8.537, 1.467, 6.494], [7.732, 7.055, 9.96], [3.582, 4.313, 11.276], [7.376, 3.233, 5.181], [0.946, 4.693, 7.183], [4.66, 3.028, 13.558], [5.683, 0.325, 10.855], [6.876, 3.673, 9.104], [5.668, 2.308, 6.706], [6.015, 0.32, 12.504], [1.91, 2.07, 10.374], [7.638, 4.477, 6.222], [7.687, 4.518, 10.218], [6.995, 2.114, 9.558], [7.037, 1.801, 5.966], [3.736, 7.984, 9.001], [1.657, 3.328, 12.92], [0.032, 10.345, 9.677], [4.227, 7.091, 6.595], [0.634, 2.072, 6.774], [2.06, 8.692, 7.076], [7.352, 9.042, 11.226], [4.789, 4.202, 12.365], [3.743, 5.495, 10.162], [7.737, 0.307, 12.813], [1.098, 2.279, 11.763], [0.345, 3.683, 13.726], [10.15, 5.696, 7.206], [6.854, 7.53, 11.233], [1.544, 3.213, 7.512], [5.978, 0.838, 9.353], [6.539, 0.26, 5.589], [0.088, 8.867, 8.908], [5.784, 6.479, 8.571], [7.687, 3.846, 7.72], [4.573, 2.698, 7.832], [1.217, 1.239, 16.627], [4.607, 6.763, 9.652], [0.469, 8.68, 7.326], [9.09, 5.178, 6.081], [5.271, 7.372, 10.999], [5.279, 3.87, 8.746], [5.224, 9.72, 13.279], [10.352, 9.984, 6.55], [3.372, 2.769, 10.702], [8.593, 9.636, 12.052], [9.738, 0.863, 8.681], [8.97, 6.753, 12.854], [5.798, 6.813, 6.964], [8.714, 5.809, 10.078], [4.536, 1.378, 8.788], [9.944, 0.983, 7.08], [3.575, 8.362, 7.412], [2.693, 1.307, 17.419], [6.461, 5.6, 6.135], [1.321, 2.837, 16.032], [6.073, 9.755, 6.805], [5.611, 1.836, 13.0], [9.519, 5.755, 8.7], [6.605, 8.215, 6.653], [3.15, 3.108, 7.171], [6.627, 10.364, 8.221], [1.504, 2.949, 9.1], [10.481, 7.232, 6.809], [4.678, 1.396, 23.002], [10.31, 1.345, 17.468], [1.176, 8.117, 24.392], [1.173, 9.371, 22.808], [3.023, 2.698, 13.612], [6.424, 5.532, 23.291], [6.396, 7.986, 21.086], [1.178, 6.645, 23.004], [6.424, 4.157, 24.761], [8.172, 9.373, 22.809], [9.925, 5.534, 23.291], [4.677, 2.865, 24.393], [9.789, 5.279, 21.139], [1.231, 4.095, 20.668], [9.745, 1.25, 19.378], [2.654, 6.063, 17.317], [8.175, 6.648, 23.001], [8.424, 3.185, 15.37], [1.804, 8.29, 18.729], [1.178, 4.119, 22.812], [6.442, 0.02, 21.085], [9.81, 0.018, 21.15], [3.024, 6.593, 19.386], [1.255, 9.239, 20.635], [2.994, 1.359, 19.524], [2.927, 1.718, 24.819], [2.925, 4.158, 24.77], [6.446, 1.375, 17.175], [8.176, 3.875, 20.646], [9.921, 1.719, 24.819], [2.927, 6.969, 24.819], [6.427, 5.259, 21.177], [7.96, 7.774, 19.118], [6.368, 6.59, 19.635], [8.122, 10.493, 19.125], [6.425, 9.409, 24.767], [8.176, 1.4, 22.993], [4.676, 6.647, 23.0], [2.992, 0.009, 21.168], [9.923, 0.283, 23.292], [4.666, 3.877, 20.691], [6.424, 6.966, 24.818], [9.925, 6.968, 24.817], [4.681, 9.372, 22.806], [4.672, 4.12, 22.81], [2.925, 0.283, 23.291], [10.102, 6.951, 17.376], [6.4, 2.739, 20.863], [1.174, 1.395, 23.008], [4.676, 9.162, 20.685], [4.677, 8.117, 24.391], [4.777, 7.794, 19.097], [2.926, 9.41, 24.76], [8.175, 2.867, 24.388], [6.379, 1.31, 19.327], [1.848, 3.243, 18.891], [8.175, 4.125, 22.806], [6.43, 1.716, 24.816], [8.174, 8.117, 24.392], [9.924, 4.16, 24.763], [6.428, 0.28, 23.291], [3.001, 5.3, 21.113], [1.163, 0.389, 19.469], [9.684, 6.525, 19.31], [8.145, 9.164, 20.67], [10.071, 2.827, 20.618], [1.175, 2.868, 24.396], [1.092, 5.732, 19.461], [2.926, 5.53, 23.296], [9.92, 9.41, 24.764], [10.039, 8.08, 20.553], [4.65, 0.066, 19.2], [8.039, 5.25, 19.127], [2.916, 8.006, 20.914], [8.667, 9.914, 16.245], [4.443, 10.104, 16.11], [10.119, 4.397, 15.56], [3.014, 3.683, 17.196], [8.1, 2.547, 19.047], [1.4, 7.749, 16.75], [7.337, 6.734, 12.56], [2.947, 2.741, 21.041], [2.921, 9.074, 12.057], [4.654, 2.609, 19.019], [5.161, 3.434, 15.022], [6.73, 3.325, 16.627], [8.368, 3.037, 12.556], [4.718, 5.273, 19.171]]}, "structure_after_r2SCAN": {"cell_angstrom": [10.5, 10.5, 30.0], "elements": "O O O O O O O O O O Si O O Si O Si O Si Si Si O O Si O Si Si O O O O O O O O O Si Si Si Si O O O O Si Si Si Si O O O O O O Si O Si Si Si O Si Si O O O Si O O O O O O O O O Hf O O Hf O O O O Hf Hf O Hf Hf O O O O O O O Hf Hf Hf O O O Hf O O O O Hf O O O O O Hf Hf O O O O Hf O O O Hf Hf O O Hf Hf O O O Hf O Hf O O Hf Hf O Hf O Hf O O O O O Rb Rb Bi Bi O Bi O O Rb O O Bi Rb O", "tags": "1111110101100110011011001100011111101000000011001010110101000101010000002122121222221111211211111221122111122212122222112121221122222111112122111111111111111111", "positions_angstrom": [[2.239, 4.635, 12.061], [1.379, 11.051, 15.336], [9.82, 10.3, 11.081], [1.584, 0.5, 9.937], [9.574, 6.015, 11.443], [9.377, 8.458, 12.827], [4.453, 9.65, 6.942], [9.513, 6.125, 14.139], [8.537, 1.467, 6.494], [7.735, 7.063, 9.942], [3.605, 4.34, 11.227], [7.376, 3.233, 5.181], [0.946, 4.693, 7.183], [4.774, 3.122, 13.478], [5.725, 0.335, 10.857], [6.876, 3.673, 9.104], [5.668, 2.308, 6.706], [6.069, 0.383, 12.499], [1.962, 2.068, 10.356], [7.638, 4.477, 6.222], [7.69, 4.524, 10.211], [7.001, 2.114, 9.531], [7.037, 1.801, 5.966], [3.736, 7.984, 9.001], [1.733, 3.327, 12.926], [0.076, 10.356, 9.66], [4.227, 7.091, 6.595], [0.634, 2.072, 6.774], [2.06, 8.692, 7.076], [7.429, 9.078, 11.17], [4.851, 4.266, 12.264], [3.748, 5.524, 10.127], [7.796, 0.351, 12.776], [1.203, 2.228, 11.782], [0.408, 3.678, 13.71], [10.15, 5.696, 7.206], [6.887, 7.578, 11.222], [1.544, 3.213, 7.512], [5.978, 0.838, 9.353], [6.539, 0.26, 5.589], [0.088, 8.867, 8.908], [5.784, 6.479, 8.571], [7.687, 3.846, 7.72], [4.573, 2.698, 7.832], [1.522, 1.714, 16.41], [4.62, 6.802, 9.67], [0.469, 8.68, 7.326], [9.09, 5.178, 6.081], [5.316, 7.403, 10.994], [5.279, 3.87, 8.746], [5.293, 9.838, 13.351], [10.352, 9.984, 6.55], [3.413, 2.796, 10.641], [8.647, 9.681, 12.016], [9.738, 0.863, 8.681], [9.029, 6.816, 12.826], [5.798, 6.813, 6.964], [8.712, 5.82, 10.074], [4.536, 1.378, 8.788], [9.944, 0.983, 7.08], [3.575, 8.362, 7.412], [2.96, 1.622, 17.23], [6.461, 5.6, 6.135], [1.705, 3.325, 15.894], [6.073, 9.755, 6.805], [5.728, 1.933, 12.921], [9.519, 5.755, 8.7], [6.605, 8.215, 6.653], [3.15, 3.108, 7.171], [6.627, 10.364, 8.221], [1.504, 2.949, 9.1], [10.481, 7.232, 6.809], [4.908, 1.745, 22.824], [10.62, 1.843, 17.272], [1.406, 8.466, 24.214], [1.403, 9.72, 22.63], [3.154, 2.715, 13.533], [6.654, 5.882, 23.113], [6.624, 8.33, 20.9], [1.408, 6.994, 22.826], [6.654, 4.507, 24.584], [8.402, 9.722, 22.631], [10.155, 5.883, 23.114], [4.907, 3.214, 24.215], [10.008, 5.624, 20.949], [1.478, 4.431, 20.497], [9.994, 1.608, 19.179], [2.905, 6.405, 17.136], [8.405, 6.997, 22.823], [8.536, 3.277, 15.28], [1.989, 8.622, 18.528], [1.408, 4.469, 22.634], [6.685, 0.358, 20.904], [10.05, 0.376, 20.957], [3.254, 6.945, 19.249], [1.468, 9.604, 20.472], [3.223, 1.705, 19.345], [3.157, 2.067, 24.641], [3.155, 4.508, 24.592], [6.625, 1.652, 17.044], [8.4, 4.219, 20.471], [10.151, 2.068, 24.641], [3.157, 7.318, 24.641], [6.652, 5.602, 20.988], [8.209, 8.111, 18.955], [6.6, 6.947, 19.459], [8.38, 10.842, 18.935], [6.655, 9.758, 24.589], [8.406, 1.75, 22.815], [4.906, 6.997, 22.822], [3.211, 0.358, 20.983], [10.153, 0.632, 23.114], [4.903, 4.223, 20.534], [6.654, 7.316, 24.64], [10.155, 7.318, 24.64], [4.911, 9.721, 22.629], [4.902, 4.47, 22.632], [3.155, 0.632, 23.114], [10.325, 7.07, 17.192], [6.642, 3.076, 20.709], [1.404, 1.745, 22.83], [4.902, 9.506, 20.523], [4.907, 8.466, 24.213], [4.999, 8.153, 18.912], [3.156, 9.759, 24.582], [8.405, 3.216, 24.21], [6.623, 1.638, 19.201], [2.131, 3.603, 18.715], [8.405, 4.474, 22.628], [6.66, 2.065, 24.638], [8.404, 8.467, 24.215], [10.154, 4.51, 24.585], [6.658, 0.63, 23.113], [3.244, 5.648, 20.941], [1.392, 0.729, 19.269], [9.91, 6.846, 19.176], [8.391, 9.513, 20.491], [10.308, 3.183, 20.401], [1.405, 3.218, 24.218], [1.341, 6.08, 19.31], [3.156, 5.88, 23.118], [10.15, 9.759, 24.586], [10.274, 8.428, 20.383], [4.881, 0.414, 19.049], [8.262, 5.586, 18.952], [3.136, 8.359, 20.731], [8.847, 10.745, 15.839], [4.775, 10.169, 16.313], [10.227, 4.524, 15.536], [3.371, 4.097, 17.089], [8.315, 2.9, 18.844], [1.562, 7.961, 16.609], [7.393, 6.817, 12.561], [3.181, 3.081, 20.873], [2.509, 10.107, 13.077], [4.905, 2.955, 18.861], [5.306, 3.617, 14.897], [6.881, 3.597, 16.522], [8.494, 3.067, 12.507], [4.93, 5.62, 18.992]]}, "run_times": ["melt and quench of 2 cells with the learned potential PET-MAD, 64 runs (160 atoms): 1,852 to 6,949 s each on 4 vCPUs (AMD EPYC, Intel Xeon).", "r²SCAN relaxation, 125 runs (160 atoms): 99 to 931 s each on 16 vCPUs (AMD EPYC, Intel Xeon).", "HSE06 single point, 3 runs (160 atoms): 389 to 431 s each on 16 vCPUs (AMD EPYC)."]}